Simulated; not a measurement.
{"formula": "CuScS2", "space_group": "P3m1", "property": "point defect", "of": {"defect": "Zr on Sc's site"}, "method": {"name": "DD-RSH-CAM supercell at one k-point, with the atoms held where r²SCAN left them after a search in PBEsol, and corrected for its size", "program": "VASP 6.6.1, with our DFT code for the band gap and the permittivities, and pydefect 0.10.1 for the correction", "known_error": "Seventeen donors' levels were 0.19 eV from measured ones on average, but the six deeper than 0.1 eV were 0.4 off and the worst 1.7."}, "notes": ["Charges from +1 to −1 were calculated, in a supercell of 48 atoms whose images lie 9.6 Å apart. There, at one mean-value k-point, away from Γ, VASP relaxed nine defect structures with PBEsol, and then, with r²SCAN, the best at each charge that the defect held. A relaxation stops, often at its first step in the second functional, once it is predicted to gain under 4 meV more in the first or 8 meV in the second, and that gain is counted. One that runs out of steps may have up to 50 meV left. The size correction (after Kumagai and Oba) uses a static permittivity of 12 to 21 by axis.", "Where Zr has a partly filled d or f shell, its levels are less sure, since its structures and spins are r²SCAN's, and a hybrid too can misplace such a shell.", "Each charge's spin was chosen in PBEsol, at a k-point that splits degenerate levels, so a higher one may be the true one. Only the nearest neighbours are listed, so longer bonds may be left out.", "The remaining notes are on the crystal's structure and ground state.", "r²SCAN puts Cu's and Ag's filled d levels too high, so such a compound's gap is typically 0.6 to 1.1 eV too narrow, and can close."], "caution": "Some of these results are doubtful; see the notes after them.", "values": {"host_band_gap_eV": 2.27, "stable_charges": [1, 0, -1], "transition_levels": [{"charges": "+1/0", "above_valence_band_eV": 1.76, "below_conduction_band_eV": 0.51}, {"charges": "0/-1", "above_valence_band_eV": 2.21, "below_conduction_band_eV": 0.06}]}, "structure": {"cell": {"a": 3.735, "c": 5.997}, "sites": [["Cu", "1a", 0, 0, 0], ["Sc", "1b", "1/3", "2/3", 0.3989], ["S", "1a", 0, 0, 0.6232], ["S", "1c", "2/3", "1/3", 0.1401]], "relaxed_in": "r²SCAN", "starting_structure": "a measured one from the Crystallography Open Database"}, "ground_state": {"method": "r²SCAN", "program": "our DFT code", "energy_above_hull_meV_per_atom": 0, "magnetic_order": "none"}, "notes_on_the_results": {"notes": ["VASP then ran DD-RSH-CAM on four of the defect's structures and on the perfect cell, with the atoms held. Those are the states that were stable in r²SCAN or might become so, and the hybrid hasn't tested any other charge. The valence-band top is the perfect cell's highest level, moved by r²SCAN's step from its k-point to the true top, and the gap of 2.3 eV is DD-RSH-CAM's by our DFT code. DD-RSH-CAM's share of exact exchange falls from 100% at short range to 11% at long range, which is the inverse of the crystal's electronic permittivity, and is half way between at 0.4 Å. In our tests DD-RSH-CAM gives Cu₂O its measured gap, but makes those of CuCl, CuBr and CuI 0.5 to 0.8 eV too wide.", "As the Fermi level rises through the gap, the defect's charge goes from +1 to 0, then −1. (+1/0) lies 1.76 eV above the valence-band top and 0.51 eV below the conduction-band bottom. (0/−1) lies 2.21 eV above the valence-band top and 0.06 eV below the conduction-band bottom.", "Counting from the valence-band top, the study from r²SCAN's energies, in HSE06's gap of 1.9 eV, has (+1/0) at 1.56 eV; (0/−1) at 1.84 eV. That puts (+1/0) 0.33 eV and (0/−1) 0.05 eV below HSE06's conduction-band bottom.", "At a charge of +1, it has 6 S at 2.54 to 2.65 Å, where Sc had 6 S at 2.54 to 2.66 Å. At a charge of 0, with one unpaired electron and 67% of the atoms' spin on one Zr, it has 6 S at 2.54 to 2.67 Å, where Sc had 6 S at 2.54 to 2.66 Å. At a charge of −1, with two unpaired electrons and 55% of the atoms' spin on one Zr, it has 6 S at 2.59 to 2.73 Å, where Sc had 6 S at 2.54 to 2.66 Å.", "The level (0/−1) lies so near the conduction-band bottom that the charge −1 may not be stable."]}, "run_times": {"this_property": ["Our DFT code, r²SCAN DFPT permittivity and Born charges with their ground state (4 atoms, 243 k-points, further k-points of its own for the field's response): 18 s on 4 vCPUs (AMD EPYC).", "Our DFT code, RPA@r²SCAN dielectric matrix at one q-point with its ground state (4 atoms, 9 k-points, 650 empty bands, 150 eV screening cutoff): 8 s on 4 vCPUs (AMD EPYC).", "Our DFT code, DD-RSH-CAM single point (4 atoms, 243 k-points): 18 s on 16 vCPUs (AMD EPYC).", "Our DFT code, DD-RSH-CAM's screened stand-in single point with band energies (4 atoms, 243 k-points, bands at 2 k-points): 53 s on 16 vCPUs (AMD EPYC).", "Our DFT code, r²SCAN single point (4 atoms, 144 k-points): 5 s on 4 vCPUs (AMD EPYC).", "Our DFT code, HSE06 single point with band energies (4 atoms, 243 k-points, bands at 2 k-points): 26 s on 16 vCPUs (AMD EPYC).", "Our DFT code, r²SCAN single point with band energies (4 atoms, 288 k-points, bands at 4 k-points): 6 s on 4 vCPUs (AMD EPYC).", "Our DFT code, r²SCAN DFPT Γ-point phonons, permittivity and Born charges with their ground state (4 atoms, 243 k-points, further k-points of its own for the field's response): 38 s on 4 vCPUs (AMD EPYC).", "pydefect, finite-size charge corrections, 14 runs: 2 to 4 s each on 4 vCPUs, summing to 39 s.", "Its runs, timed or not, include those on the perfect crystal, and the semilocal search for the defect's structures."]}}